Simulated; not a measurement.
{"formula": "RbCaCoH6", "space_group": "F-43m", "property": "refractive index and optical absorption", "method": {"name": "r²SCAN by independent particles, moved to HSE06's gap, without excitons, local fields, phonons or spin–orbit coupling", "program": "dft"}, "notes": ["The onsets share the error of HSE06's gap. In our tests on eight compounds of Cr, Fe, Co or Ni without moments, HSE06's gap was always wider than the measured one, by 0.5 to 2.3 eV, about as much as it lay above plain r²SCAN's.", "The remaining notes are on the crystal's structure and ground state.", "The gap in r²SCAN is typically 20 to 30% too narrow, by our tests."], "caution": "Some of these results are doubtful; see the notes after them.", "values": {"refractive_index_at_long_wavelengths": 1.81, "electronic_permittivity": 3.27, "refractive_index_at_589_nm": 1.84, "abbe_number": 33, "onset_of_direct_absorption_at_1_per_μm_eV": 4.49, "onset_above_band_gap_eV": 0.21, "onset_of_direct_absorption_at_10_per_μm_eV": 5.8, "direct_absorption_at_589_nm_per_μm": 0, "efficiency_of_an_ideal_solar_cell_0.5_μm_thick_by_direct_absorption_percent": 0.0}, "structure": {"cell": {"a": 7.528}, "sites": [["Rb", "4a", 0, 0, 0], ["Ca", "4b", 0.5, 0.5, 0.5], ["Co", "4c", 0.25, 0.25, 0.25], ["H", "24g", 0.0446, 0.25, 0.25]], "relaxed_in": "r²SCAN", "starting_structure": "a calculated one, made by putting other elements into a structure from the Materials Project or the Crystallography Open Database and relaxing it with the learned potential PET-OMat"}, "ground_state": {"method": "r²SCAN", "program": "dft", "energy_above_hull_meV_per_atom": 51, "magnetic_order": "none"}, "notes_on_the_results": {"notes": ["The shift to HSE06's gap, of 1.92 eV, is probably set by d or f levels. It would then be false for the other transitions, and this spectrum far from the real one.", "Every transition is moved up by 1.92 eV, which makes the least direct gap 4.30 eV, as in HSE06. That is also its band gap, to within 0.02 eV.", "The transition across r²SCAN's least direct gap, at X, is weak: its Kane energy 2|p|²/m is 0.02 eV, as a mean over polarisations. That is summed over the 2 transitions within about 0.03 eV of the lowest. The first transition at that point whose mean Kane energy is 1 eV or more lies 1.42 eV higher.", "Up to 11 eV, the mean ε₂, smoothed by 0.1 eV, has peaks of 7.0 at 7.1 eV, 3.9 at 8.1 eV and 5.6 at 9.9 eV.", "Spin–orbit coupling, which is left out, narrows the band gap by 0.06 eV, and may move the onsets by as much.", "If this gap lies between the filled and the empty d levels of Co, HSE06 may overstate it, since in pyrite it sets such levels over 1 eV farther apart than GW does (Zhang and Jiang, 2021, Front. Chem. 9, 747972). The onsets would then be too high, and the index too low."], "on_the_method": {"known_error": "In our test on pyrite, in which so large a shift was set by d levels, this method put the edge of absorption over 1 eV too high."}}, "run_times": {"this_property": ["HSE06 single point with band energies (9 atoms, 5×5×5 k-mesh, bands at 3 k-points): 12 s on 16 vCPUs (Intel Xeon).", "r²SCAN single point with independent-particle optics (9 atoms, 6×6×6 k-mesh, 56 bands, k·p interpolation between the k-points): 29 s on 4 vCPUs (Intel Xeon).", "r²SCAN single point with independent-particle optics (9 atoms, 6×6×6 k-mesh, 1 k-point for the optics, 23 empty bands): 10 s on 4 vCPUs (Intel Xeon).", "Together these used 5.8 vCPU-minutes."]}}